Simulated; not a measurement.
{"material": "amorphous In₆₉Sn₁₉W₇Mg₅ oxide", "nominal_atomic_percent": {"In": 25.79, "Mg": 1.87, "O": 62.62, "Sn": 7.1, "W": 2.62}, "how_its_cells_were_made": "The learned potential PET-MAD-S 1.6 cooled 6 melts of about 101 atoms (starting temperature 3200 to 3500 K) at 73 to 670 K/ps, with its pressure corrected to DFT's, to 45% of their starting temperature, and then to 300 K in a few ps. VASP, in r²SCAN+rVV10 without spin, then relaxed each glass's atoms and volume at 0 K. Springs kept the hot anions from pairing. So fast a quench leaves more disorder than a real glass has, and the composition may really crystallise or unmix.", "cell": "Number 1 of 6. One cell's values scatter about the glass's.", "atoms_in_the_cell": {"In": 26, "Mg": 2, "O": 64, "Sn": 7, "W": 3}, "structure": {"method": "A learned potential's quench, last relaxed in r²SCAN+rVV10 by our DFT code.", "cubic_cell_side_angstrom": 10.998, "positions_angstrom": {"In": [[3.58, 0.76, 0.52], [9.45, 9.16, 0.92], [6.35, 9.49, 10.41], [6.82, 8.34, 4.58], [9.73, 2.18, 6.12], [3.32, 4.06, 9.26], [1.44, 1.34, 8.6], [4.45, 9.07, 7.72], [6.12, 2.88, 0.25], [1.16, 1.47, 3.11], [1.38, 8.1, 3.79], [8.29, 5.21, 5.38], [1.92, 9.32, 10.24], [4.19, 5.76, 5.04], [1.28, 10.51, 6.11], [7.36, 10.55, 7.05], [5.0, 1.45, 8.59], [9.68, 6.64, 2.76], [9.5, 10.49, 3.79], [4.46, 10.79, 4.92], [6.54, 0.49, 2.35], [5.36, 6.35, 10.57], [2.06, 7.19, 7.11], [0.14, 2.61, 0.27], [9.68, 7.96, 6.47], [6.14, 6.29, 7.63]], "Mg": [[8.68, 2.39, 9.03], [2.39, 2.67, 6.0]], "O": [[3.11, 9.66, 1.0], [2.85, 0.17, 9.64], [5.26, 7.14, 3.67], [2.92, 7.06, 2.3], [4.26, 7.09, 6.7], [10.51, 8.61, 2.8], [3.11, 9.2, 3.93], [10.36, 1.98, 2.13], [6.06, 5.05, 5.88], [10.02, 3.74, 4.49], [7.23, 4.01, 3.81], [5.67, 1.61, 4.12], [8.72, 1.4, 4.36], [5.6, 7.96, 0.92], [8.85, 9.15, 7.95], [0.74, 8.48, 5.86], [8.53, 9.41, 5.26], [10.94, 9.65, 10.62], [4.65, 2.12, 1.79], [0.74, 6.11, 2.84], [2.97, 1.2, 4.27], [10.1, 6.32, 4.93], [0.75, 1.57, 6.46], [2.08, 5.53, 8.45], [7.74, 6.98, 6.42], [9.07, 3.51, 10.7], [0.63, 10.35, 8.11], [7.72, 5.75, 9.63], [9.94, 3.63, 7.97], [6.48, 5.0, 0.85], [9.11, 4.78, 1.86], [7.75, 6.7, 3.55], [10.45, 5.52, 9.88], [1.87, 3.43, 3.91], [8.18, 10.1, 2.29], [10.47, 1.35, 9.7], [5.77, 10.47, 8.62], [9.03, 7.06, 0.74], [5.84, 9.47, 6.05], [8.32, 10.12, 10.43], [5.93, 1.29, 6.7], [5.8, 7.84, 9.1], [10.84, 6.46, 7.55], [4.14, 3.48, 5.42], [3.28, 10.49, 6.61], [8.89, 0.85, 7.65], [1.16, 3.43, 9.4], [3.44, 5.48, 0.14], [5.61, 0.06, 0.52], [7.99, 3.38, 6.39], [0.47, 10.84, 4.19], [1.05, 4.44, 0.96], [1.77, 1.54, 1.15], [1.22, 7.2, 0.1], [2.14, 6.28, 5.12], [4.24, 2.52, 10.3], [5.14, 5.04, 8.96], [0.98, 4.22, 6.49], [5.61, 9.85, 3.32], [3.18, 2.41, 7.81], [4.47, 4.73, 3.1], [2.78, 8.29, 8.7], [6.8, 2.26, 9.42], [7.51, 2.17, 1.65]], "Sn": [[6.29, 5.54, 2.75], [0.67, 4.94, 4.57], [9.85, 10.48, 9.07], [3.97, 2.81, 3.48], [8.83, 2.97, 2.92], [6.19, 2.94, 5.62], [4.25, 8.63, 2.33]], "W": [[8.93, 5.34, 10.84], [1.95, 5.98, 1.1], [0.31, 4.8, 8.19]]}}, "density": {"method": "The volume that VASP's r²SCAN+rVV10 gave after the learned potential's quench.", "known_error": "It was 4% from the measured density (root mean square) in 45 oxide glasses and dense films.", "g_per_cm3": 6.79}, "thermal_conductivity": {"method": "Calculated by the harmonic theory of Allen and Feldman, in r²SCAN+rVV10 without spin, by our plane-wave PAW DFT code. That relaxed the cell's atoms again at its volume, to 0.003 eV/Å, and found its force constants by perturbation theory, at 500 eV and Γ. They were interpolated to 4×4×4 wavevectors, with the long-ranged forces of the Born charges. A mode's diffusivity sums its couplings to the others by the heat flux, and we gave that sum's delta function a Gaussian's standard deviation of 1 meV, which is four spacings of the lower half of the modes. The modes have Bose–Einstein statistics, and the structure is frozen at every temperature. Anharmonicity, the long free paths of sound waves, any electrons' heat and a film's interfaces are left out.", "known_error": "It usually reads low, and it failed its check on films. For about 55 bulk oxide glasses at room temperature, it gave a median 0.8 of the measured value, and 0.65 to 1.1 for eight in ten. About a quarter of those were measured as diffusivities, which we multiplied by our own heat capacities. For 19 oxide and nitride films the median was 0.8 too, but that range was 0.5 to 1.6, and it predicted the changes between one laboratory's films no better than assuming none. In–Zn and In–Ga–Zn oxides read 0.45 to 0.75, and no oxide of Hf or Zr could be checked. Other temperatures are nearly unchecked, and the cold values can be much lower still, as Si₃N₄'s was at 100 K.", "at_300_k_w_per_m_k": 0.766, "along_x_y_and_z_at_300_k_w_per_m_k": [0.772, 0.769, 0.757], "by_temperature_w_per_m_k": {"100 K": 0.418, "150 K": 0.556, "200 K": 0.653, "250 K": 0.72, "300 K": 0.766, "400 K": 0.822, "500 K": 0.853, "600 K": 0.87}}, "dielectric_response": {"method": "Perturbation theory in r²SCAN+rVV10 by our DFT code, on a shifted 2×2×2 mesh, with the ions' part from the harmonic modes at Γ. One soft mode can dominate that part in a cell.", "known_error": "These weren't themselves checked against measurements. In 356 oxide cells both constants were a median 2% above those of a method in VASP, whose static constant erred by about 25% against measured oxides. That one was 1.6 to 1.8 times too high for five of nine films with much La or Zr, and only 0.4 to 0.6 of the four highest measured constants, those of Nb₂O₅, SrTa₂O₆, LaLuO₃ and a bismuth borate.", "electronic_dielectric_constant": 4.36, "static_dielectric_constant": 14.6, "mean_born_charges_e": {"In": 3.34, "Mg": 2.21, "O": -2.14, "Sn": 4.08, "W": 5.78}}, "notes_on_the_results": {"remarks": ["3 of the 6 melts showed Bragg peaks at first, and ended amorphous only when cooled again, faster."]}, "run_times": ["r²SCAN+rVV10 relaxation, perturbation theory with a field and Allen–Feldman sums in our DFT code (102 atoms): 617 s on 16 vCPUs (AMD EPYC)."]}